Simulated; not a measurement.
{"material": "amorphous Ta₇₆Ti₂₄", "nominal_atomic_percent": {"Ta": 76.0, "Ti": 24.0}, "how_its_cells_were_made": "The learned potential PET-MAD-S 1.6 cooled 6 melts of about 100 atoms (starting temperature 2500 to 3000 K) at 61 to 210 K/ps, with its pressure corrected to DFT's, to 45% of their starting temperature, and then to 300 K in a few ps. VASP, in r²SCAN at one k-point, without spin, then relaxed each glass's atoms and volume at 0 K. So fast a quench leaves more disorder than a real glass has, and the composition may really crystallise or unmix.", "cell": "Number 4 of 6. One cell's values scatter about the glass's.", "atoms_in_the_cell": {"Ta": 76, "Ti": 24}, "structure": {"method": "A learned potential's quench, relaxed in r²SCAN by VASP.", "cubic_cell_side_angstrom": 12.214, "positions_angstrom": {"Ta": [[0.64, 0.73, 7.47], [10.05, 3.02, 2.99], [2.44, 6.02, 11.43], [0.86, 6.55, 3.29], [3.54, 4.66, 7.02], [2.63, 1.56, 2.9], [12.05, 1.11, 10.51], [11.63, 1.14, 1.26], [4.78, 9.49, 1.31], [8.4, 0.02, 6.23], [5.88, 10.33, 10.76], [2.38, 4.18, 4.19], [5.51, 7.06, 6.31], [3.6, 12.11, 7.43], [7.96, 8.96, 11.9], [3.23, 10.57, 11.66], [11.36, 11.38, 6.0], [6.84, 6.94, 1.47], [0.31, 1.67, 4.33], [5.26, 2.29, 7.91], [3.17, 2.01, 5.76], [0.32, 10.93, 12.12], [0.79, 8.81, 5.2], [8.52, 1.59, 1.46], [6.49, 3.56, 10.03], [4.58, 11.26, 3.7], [3.19, 3.82, 1.36], [2.03, 11.6, 5.03], [1.4, 8.62, 10.11], [2.33, 2.26, 8.88], [9.09, 4.72, 9.8], [7.31, 4.22, 2.8], [3.18, 6.9, 4.92], [9.92, 11.71, 11.41], [8.21, 2.75, 7.66], [8.48, 7.44, 6.71], [8.47, 10.31, 9.57], [7.32, 11.75, 0.25], [9.43, 9.84, 7.16], [9.99, 0.55, 8.49], [2.72, 7.52, 7.76], [1.9, 11.68, 9.7], [9.3, 7.54, 9.32], [4.76, 0.22, 1.08], [5.1, 5.41, 3.54], [3.49, 6.73, 1.87], [10.69, 3.83, 12.19], [8.67, 4.76, 5.29], [11.5, 10.56, 9.25], [3.97, 9.73, 8.94], [6.95, 6.43, 10.69], [7.77, 7.22, 4.09], [12.2, 6.29, 0.65], [0.92, 6.09, 6.15], [11.56, 4.46, 4.59], [7.28, 12.04, 3.45], [4.53, 0.61, 10.18], [9.95, 5.64, 2.48], [5.86, 3.88, 5.66], [9.09, 2.1, 10.81], [5.24, 2.31, 3.19], [11.71, 7.98, 7.8], [1.44, 5.22, 8.82], [7.98, 4.28, 0.22], [11.38, 3.16, 8.97], [9.5, 6.57, 11.98], [0.84, 3.4, 6.67], [9.54, 9.83, 4.36], [6.78, 9.88, 5.5], [3.76, 3.5, 10.68], [1.48, 10.1, 7.49], [5.2, 8.32, 3.75], [1.03, 3.69, 11.3], [12.11, 11.14, 3.26], [10.58, 5.24, 7.36], [10.64, 7.15, 4.94]], "Ti": [[5.96, 2.33, 0.21], [7.28, 9.61, 2.51], [7.24, 0.73, 9.68], [2.58, 9.17, 3.28], [10.44, 2.27, 6.11], [12.01, 8.76, 2.3], [4.6, 5.98, 9.26], [9.97, 0.46, 3.83], [9.47, 8.21, 2.01], [1.85, 8.5, 0.6], [5.22, 5.06, 0.25], [4.47, 7.87, 11.31], [6.43, 8.32, 8.66], [2.28, 1.23, 12.08], [11.6, 6.08, 10.17], [7.08, 5.38, 7.9], [0.51, 3.72, 2.02], [2.24, 11.38, 1.86], [6.29, 11.25, 7.98], [10.95, 8.78, 11.44], [5.69, 0.68, 5.65], [9.75, 10.96, 1.69], [3.92, 9.57, 6.01], [7.84, 2.19, 4.64]]}}, "density": {"method": "The volume that VASP's r²SCAN gave after the learned potential's quench.", "known_error": "Against 31 measured amorphous metals it was 3% high on average, and its root-mean-square error in a change was 9%.", "g_per_cm3": 13.6}, "resistivity": {"method": "Calculated by the Kubo–Greenwood formula, in r²SCAN without spin, by our plane-wave PAW DFT code, at 500 eV on a shifted 3×3×3 mesh. The formula's delta function is broadened to a half-width of 0.1 eV at 1/e of its height. The conductivity is averaged over the axes. The structure is VASP's relaxed one, with no thermal motion, so the temperature enters only by the Fermi function. Spin–orbit coupling, localisation beyond the cell, and a real sample's impurities, voids and surfaces are left out.", "known_error": "It narrowly missed our bar on 93 measured amorphous metals with under 40% of Mn, Fe and Co. It was about 10% low on average, and the root-mean-square error of the logarithm was 26% (32% among films), against 53% for one constant. By a split made afterwards, the 71 that are based on transition metals give 21% against 28%, with 83% of clearly different pairs in the right order, where our bar is 85%. All ten that measure over 300 µΩ cm came out at 0.4 to 0.7 of that. Only one of the 93 held nitrogen, and none was a boride or phosphide of an early transition metal.", "cautions": ["Some of these results are doubtful; see the notes after them."], "at_300_k_microohm_cm": 153.0, "at_other_broadenings_microohm_cm": {"0.05 eV": 151.0, "0.2 eV": 150.0, "0.4 eV": 142.0}, "notes_on_the_results": {"cautions": ["In this cell, Bragg reflections are stronger than in most of our glasses, and such partial order can lower the resistivity.", "Among the checked alloys that were calculated at 100 to 200 µΩ cm, one constant did as well as this method (22%), so a small difference from another such alloy may not be real."]}}, "density_of_states": {"method": "Our sums over the same levels, in r²SCAN without spin, by our plane-wave PAW DFT code, each broadened by exp(−x²/s²) with s = 0.15 eV, and counting both spins.", "known_error": "It wasn't checked against measurements. A measured Sommerfeld coefficient is larger than the bare one, by the electrons' coupling to vibrations and spins.", "at_the_fermi_level_per_ev_and_atom": 0.92}, "run_times": ["r²SCAN ground state and Kubo–Greenwood sums in our DFT code (100 atoms): 384 s on 16 vCPUs (AMD EPYC)."]}